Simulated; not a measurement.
{"material": "amorphous SiO₂/largely crystalline HfO₂ with an oxide layer of 50% Sc and 50% Ta, at 10.9×10¹⁴ cations/cm²", "family": "thinner and thicker dipole layers between amorphous silica and largely crystalline hafnia", "design": {"dopant": "Ta", "codopant": "Sc", "share": 50, "cations": 12}, "added_cations_1e14_per_cm2": {"Sc": 5.44, "Ta": 5.44}, "method": "Learned potentials made this structure. NEP89 quenched the two films, and PET-MAD relaxed them, and then, with every mass set to 25 u, melted the middle of the stack at 5000 K, held it at 3200 K for 4.5 ps, cooled it to 1400 K in 9 ps and then to 100 K, and relaxed it. r²SCAN at 500 eV (PAW, Γ point, dipole correction) then relaxed it for up to 12 steps, towards 0.12 eV/Å. Atoms tagged 0 stayed where the potentials put them, and those tagged 2 moved as one body. The undoped stacks' and crystalline oxides' values were calculated beforehand in the DFT code, with the same PAW files. A threshold shift is the vacuum step of a blank, which is the same stack with a layer of HfO₂, less this stack's. The blank's layer has as many cations as this one. What HSE06 adds to the blank is taken from a blank with eight. No cell was tested for whether bonds still join the silica to the hafnia.", "check_against_measurements": "At this dose the method failed its check. With La, Al and Y, mean shifts from the blank were 0.37 V off, where predicting no shift gives 0.29, though the three came out in the measured order. From the stack with no layer, which wasn't the check's zero, they were 0.20 V off. The measured values were interpolated or scaled from other doses, and the other elements and quantities are unchecked at this one. Measured with Sc alone, in other stacks: −0.05 V for a whole film of its oxide, with fixed charge taken out (Adachi et al., ECS Transactions 11(4), 157, 2007). Measured with Ta alone, in other stacks: about +0.1 V from a cap of unknown dose (Sato et al., VLSI Symposium 2008).", "limits": "There is no silicon channel, gate metal or fixed charge, and the layer was put at the interface by hand. The potentials have no explicit long-range electrostatics. PET-MAD's energies favour large dipoles more than r²SCAN's do, so it probably exaggerates differences between layers. The slab's free faces can set its gap. The melt's height is fixed by an assumed volume for each oxide, which the added thickness mostly repeats.", "note": "This is one small glass. Its step scatters from glass to glass by 0.6 to 1.2 V, depending on the layer, so only the mean of many is a prediction. A state's shares are as the DFT code divides it among the atoms, and another division would give other shares.", "zero_of_the_shifts": "The blank only adds HfO₂ to HfO₂, which should shift nothing, yet its vacuum step lies 0.41 ± 0.05 V from that of the stack with no layer, for an unknown cause. So the zero of these shifts is unsure by about that much, and those from the blank were mostly more negative than the measured ones. This layer's mean shift is negative from the blank and positive from the stack with no layer, so the calculation doesn't show which way it moves a threshold.", "threshold_shift_of_all_cells_V": {"mean": -0.111, "standard_error": 0.075, "cells": 128, "mean_from_the_stack_with_no_layer": 0.299}, "r2SCAN": {"vacuum_step_hafnia_less_silica_eV": -1.201, "slab_gap_eV": 3.942, "highest_filled_state_shares": {"O": 0.96, "Si": 0.0, "Hf": 0.01, "Sc": 0.02, "Ta": 0.02}, "lowest_empty_state_shares": {"O": 0.34, "Si": 0.0, "Hf": 0.11, "Sc": 0.07, "Ta": 0.48}, "threshold_shift_V": -0.157, "largest_force_left_eV_per_angstrom": 0.102, "dopants": {"Sc": {"effective_coordination_number": 5.31, "oxygen_bond_angstrom": 2.116, "share_of_its_oxygens_on_Si": 0.11, "share_of_its_oxygens_on_Hf": 0.61}, "Ta": {"effective_coordination_number": 4.92, "oxygen_bond_angstrom": 1.935, "share_of_its_oxygens_on_Si": 0.07, "share_of_its_oxygens_on_Hf": 0.52}}, "Si_O_Si_bridges": 46, "oxygens_on_one_Si": 4, "O_O_bonds": 0}, "structure_from_the_learned_potentials": {"cell_angstrom": [10.5, 10.5, 30.0], "elements": "O Si O Si O O O Si Si Si Si O O O O O O O Si O O O O O O O O Si Si O O O Si Si Si Si O O O O O Si O Si Si O O Si O O O Si Si Si O O Si O O O O O O O O O O Si Si O O Si O O O O Hf O Hf O Hf O O O O O O O Hf O O O O Hf O Hf Hf Hf Hf Hf O O O O O O O O Hf Hf O O O O O O O O Hf Hf O O Hf O Hf O O Hf O Hf O Hf O O Hf O Hf O Hf Hf O Hf O O Sc O Ta O O O Ta O O O O Sc Sc O O O O O O Sc O O Ta Ta O Ta Sc Ta O Sc O O O O O O", "tags": "111000110111011110001100110111010010110011110001111000000001000001000001122112111111121221121221221122221211112111222112122222222112112122121122111111111111111111111111111111111111", "positions_angstrom": [[8.173, 5.176, 11.788], [1.574, 2.684, 13.118], [6.111, 2.587, 9.152], [8.991, 2.382, 6.119], [5.299, 9.043, 7.019], [9.316, 6.219, 5.033], [2.315, 9.089, 12.578], [7.655, 0.792, 11.51], [4.609, 7.704, 7.602], [1.981, 4.956, 11.18], [5.348, 2.366, 10.567], [1.984, 0.092, 10.241], [9.418, 9.768, 7.381], [1.96, 1.25, 12.501], [7.124, 5.234, 9.451], [2.994, 6.253, 11.133], [4.365, 5.172, 9.243], [3.86, 3.095, 7.907], [1.38, 1.75, 6.478], [6.755, 5.609, 5.026], [2.409, 3.868, 12.324], [4.498, 7.702, 9.244], [10.026, 8.776, 5.032], [5.055, 3.831, 5.767], [5.847, 3.721, 11.376], [8.262, 1.435, 10.087], [8.08, 2.36, 7.473], [4.374, 6.434, 10.268], [9.546, 5.94, 11.245], [9.386, 7.48, 11.744], [10.437, 7.407, 7.231], [6.037, 1.104, 11.363], [5.292, 5.45, 5.7], [2.692, 6.386, 6.05], [2.82, 1.068, 9.236], [8.342, 5.941, 8.659], [5.662, 6.311, 11.25], [9.631, 5.755, 9.625], [0.071, 2.704, 6.392], [8.96, 0.892, 5.415], [2.011, 4.315, 9.653], [1.601, 10.357, 11.796], [0.512, 5.447, 11.695], [9.496, 8.985, 11.154], [9.948, 10.167, 5.883], [8.339, 5.241, 7.218], [8.464, 3.611, 5.2], [7.361, 1.659, 8.729], [8.04, 9.685, 11.35], [0.023, 9.945, 11.971], [2.053, 2.692, 14.717], [4.161, 2.634, 6.385], [5.199, 0.071, 7.534], [8.218, 5.172, 5.599], [0.951, 0.298, 5.88], [2.693, 2.35, 5.713], [10.4, 7.28, 5.6], [2.547, 5.174, 7.144], [3.906, 0.121, 8.512], [10.147, 8.84, 9.672], [8.208, 7.57, 8.5], [5.4, 6.366, 7.066], [3.919, 6.022, 5.016], [6.625, 0.3, 8.241], [1.715, 1.569, 8.042], [3.758, 2.042, 10.262], [4.995, 1.237, 6.407], [9.597, 8.398, 8.231], [3.162, 4.442, 8.471], [3.12, 7.67, 6.944], [1.366, 6.71, 5.199], [6.705, 5.07, 11.013], [2.916, 2.848, 21.12], [1.837, 9.764, 24.98], [1.838, 6.266, 24.984], [8.906, 9.73, 16.687], [9.414, 4.67, 20.825], [1.835, 2.764, 24.98], [1.29, 9.836, 19.355], [0.211, 2.81, 21.278], [4.291, 1.221, 20.898], [8.272, 4.571, 19.051], [2.7, 0.806, 19.638], [0.13, 6.317, 21.254], [6.037, 10.126, 17.834], [4.242, 4.516, 22.97], [5.668, 7.976, 19.482], [9.492, 4.522, 22.969], [2.988, 8.015, 24.555], [5.132, 9.731, 21.208], [8.079, 8.332, 19.09], [9.495, 8.014, 22.971], [0.02, 3.012, 13.023], [2.984, 1.014, 24.552], [6.763, 1.017, 23.167], [9.712, 4.566, 17.461], [0.402, 9.764, 23.45], [5.653, 6.266, 23.454], [4.225, 7.766, 20.858], [1.56, 2.712, 19.626], [9.489, 1.021, 22.968], [1.517, 4.516, 23.166], [9.528, 9.768, 24.918], [9.526, 2.769, 24.92], [8.661, 2.746, 17.507], [9.53, 6.266, 24.926], [3.624, 8.783, 15.463], [3.804, 0.751, 16.455], [9.695, 7.902, 16.753], [4.235, 4.472, 20.846], [6.767, 4.517, 23.164], [0.392, 8.238, 15.185], [0.42, 4.528, 19.225], [5.836, 8.024, 16.319], [4.238, 1.016, 22.97], [7.089, 6.266, 24.983], [4.279, 9.767, 24.928], [0.196, 9.751, 21.124], [7.155, 2.701, 18.983], [8.234, 1.016, 24.552], [0.294, 8.057, 18.673], [4.279, 6.264, 24.923], [8.238, 8.015, 24.554], [1.522, 8.015, 23.164], [2.985, 4.514, 24.554], [7.086, 2.768, 24.981], [6.769, 8.014, 23.166], [5.649, 2.767, 23.454], [7.088, 9.765, 24.981], [9.224, 1.027, 20.877], [8.121, 6.298, 20.826], [5.65, 9.765, 23.455], [0.104, 1.161, 19.349], [5.699, 4.58, 19.365], [0.399, 2.766, 23.451], [5.352, 6.192, 21.408], [8.236, 4.516, 24.554], [1.513, 1.015, 23.163], [1.803, 6.531, 18.915], [0.401, 6.267, 23.454], [5.413, 2.846, 21.409], [9.64, 0.968, 17.414], [4.244, 8.022, 22.973], [4.276, 2.766, 24.922], [7.089, 6.374, 19.082], [3.373, 6.505, 17.774], [7.121, 6.229, 15.434], [7.833, 4.633, 14.838], [2.432, 6.644, 14.628], [7.958, 9.878, 21.134], [5.296, 9.792, 16.201], [10.303, 4.135, 15.578], [8.187, 0.718, 18.962], [5.692, 2.786, 17.453], [8.31, 7.716, 15.085], [9.292, 7.947, 20.856], [4.222, 6.746, 15.866], [9.445, 1.322, 15.377], [8.54, 6.261, 17.216], [0.756, 5.994, 17.075], [5.597, 6.307, 14.429], [3.23, 3.874, 18.874], [3.597, 4.555, 16.059], [9.066, 3.038, 14.297], [1.053, 10.407, 17.337], [1.168, 2.461, 17.388], [2.066, 1.22, 16.121], [4.664, 4.289, 17.611], [2.945, 6.06, 20.566], [6.716, 9.682, 19.627], [1.677, 4.908, 15.496], [2.058, 8.555, 14.408], [8.191, 2.745, 20.785], [8.434, 10.242, 14.635], [5.966, 5.642, 17.027], [6.514, 10.452, 14.997], [1.668, 10.461, 14.808], [2.646, 8.422, 19.724], [8.194, 1.212, 12.982], [5.917, 1.122, 19.743]]}, "structure_after_r2SCAN": {"cell_angstrom": [10.5, 10.5, 30.0], "elements": "O Si O Si O O O Si Si Si Si O O O O O O O Si O O O O O O O O Si Si O O O Si Si Si Si O O O O O Si O Si Si O O Si O O O Si Si Si O O Si O O O O O O O O O O Si Si O O Si O O O O Hf O Hf O Hf O O O O O O O Hf O O O O Hf O Hf Hf Hf Hf Hf O O O O O O O O Hf Hf O O O O O O O O Hf Hf O O Hf O Hf O O Hf O Hf O Hf O O Hf O Hf O Hf Hf O Hf O O Sc O Ta O O O Ta O O O O Sc Sc O O O O O O Sc O O Ta Ta O Ta Sc Ta O Sc O O O O O O", "tags": "111000110111011110001100110111010010110011110001111000000001000001000001122112111111121221121221221122221211112111222112122222222112112122121122111111111111111111111111111111111111", "positions_angstrom": [[8.191, 5.15, 11.745], [1.597, 2.745, 12.928], [6.085, 2.598, 9.119], [8.991, 2.382, 6.119], [5.299, 9.043, 7.019], [9.316, 6.219, 5.033], [2.29, 9.113, 12.455], [7.638, 0.845, 11.447], [4.609, 7.704, 7.602], [1.981, 5.044, 11.119], [5.323, 2.378, 10.535], [1.934, 0.067, 10.158], [9.418, 9.768, 7.381], [1.965, 1.303, 12.335], [7.122, 5.233, 9.433], [2.993, 6.331, 11.071], [4.364, 5.175, 9.24], [3.86, 3.095, 7.907], [1.38, 1.75, 6.478], [6.755, 5.609, 5.026], [2.465, 3.954, 12.225], [4.528, 7.719, 9.232], [10.026, 8.776, 5.032], [5.055, 3.831, 5.767], [5.833, 3.726, 11.348], [8.262, 1.465, 10.041], [8.08, 2.36, 7.473], [4.394, 6.454, 10.246], [9.543, 5.96, 11.22], [9.32, 7.497, 11.709], [10.437, 7.407, 7.231], [6.017, 1.108, 11.304], [5.292, 5.45, 5.7], [2.692, 6.386, 6.05], [2.809, 1.062, 9.219], [8.342, 5.941, 8.659], [5.68, 6.318, 11.22], [9.64, 5.756, 9.605], [0.071, 2.704, 6.392], [8.96, 0.892, 5.415], [1.983, 4.361, 9.617], [1.566, 10.378, 11.718], [0.535, 5.554, 11.671], [9.457, 9.008, 11.144], [9.948, 10.167, 5.883], [8.339, 5.241, 7.218], [8.464, 3.611, 5.2], [7.339, 1.672, 8.708], [8.014, 9.73, 11.354], [-0.017, 9.982, 11.954], [2.107, 2.783, 14.504], [4.161, 2.634, 6.385], [5.199, 0.071, 7.534], [8.218, 5.172, 5.599], [0.951, 0.298, 5.88], [2.693, 2.35, 5.713], [10.4, 7.28, 5.6], [2.547, 5.174, 7.144], [3.906, 0.121, 8.512], [10.132, 8.849, 9.673], [8.208, 7.57, 8.5], [5.4, 6.366, 7.066], [3.919, 6.022, 5.016], [6.625, 0.3, 8.241], [1.715, 1.569, 8.042], [3.732, 2.05, 10.238], [4.995, 1.237, 6.407], [9.597, 8.398, 8.231], [3.162, 4.442, 8.471], [3.12, 7.67, 6.944], [1.366, 6.71, 5.199], [6.706, 5.067, 10.994], [3.053, 3.084, 20.814], [1.962, 10.002, 24.678], [1.963, 6.504, 24.682], [8.889, 10.098, 16.448], [9.504, 4.89, 20.528], [1.96, 3.001, 24.678], [1.452, 10.033, 19.082], [0.336, 2.991, 21.012], [4.42, 1.461, 20.605], [8.354, 4.799, 18.742], [2.826, 1.011, 19.378], [0.246, 6.522, 20.991], [6.189, 10.338, 17.518], [4.367, 4.754, 22.668], [5.89, 8.222, 19.218], [9.617, 4.76, 22.667], [3.113, 8.253, 24.253], [5.274, 9.971, 20.912], [8.297, 8.599, 18.622], [9.62, 8.252, 22.669], [0.057, 3.086, 12.759], [3.109, 1.252, 24.25], [6.888, 1.255, 22.865], [9.855, 4.796, 17.16], [0.527, 10.002, 23.148], [5.778, 6.504, 23.152], [4.394, 8.021, 20.554], [1.667, 2.93, 19.355], [9.614, 1.258, 22.666], [1.642, 4.754, 22.864], [9.653, 10.006, 24.616], [9.651, 3.006, 24.618], [8.744, 3.01, 17.183], [9.655, 6.504, 24.624], [3.687, 8.898, 15.26], [3.875, 0.881, 16.228], [9.615, 8.302, 16.758], [4.356, 4.729, 20.556], [6.892, 4.755, 22.862], [0.539, 8.354, 15.323], [0.456, 4.654, 19.002], [5.944, 8.187, 16.056], [4.363, 1.253, 22.668], [7.214, 6.503, 24.681], [4.404, 10.005, 24.626], [0.357, 9.964, 20.837], [7.27, 2.942, 18.686], [8.359, 1.254, 24.25], [0.46, 8.179, 18.454], [4.404, 6.501, 24.621], [8.363, 8.253, 24.252], [1.647, 8.253, 22.862], [3.11, 4.751, 24.252], [7.211, 3.006, 24.679], [6.894, 8.252, 22.864], [5.774, 3.005, 23.152], [7.213, 10.002, 24.679], [9.366, 1.272, 20.588], [8.269, 6.572, 20.453], [5.775, 10.003, 23.153], [0.235, 1.369, 19.079], [5.785, 4.926, 19.066], [0.524, 3.004, 23.149], [5.482, 6.441, 21.117], [8.361, 4.754, 24.252], [1.638, 1.253, 22.861], [2.064, 6.703, 18.577], [0.526, 6.505, 23.152], [5.553, 3.097, 21.078], [9.75, 1.273, 17.139], [4.369, 8.259, 22.671], [4.401, 3.003, 24.62], [7.227, 6.591, 18.724], [3.684, 6.669, 17.494], [7.276, 6.528, 15.127], [8.017, 4.939, 14.572], [2.51, 6.74, 14.387], [8.123, 10.07, 20.791], [5.368, 9.953, 15.936], [10.412, 4.303, 15.294], [8.306, 1.006, 18.685], [5.77, 3.024, 17.255], [8.395, 8.115, 14.861], [9.498, 8.153, 20.536], [4.371, 6.884, 15.495], [9.612, 1.529, 15.104], [8.711, 6.5, 16.921], [1.108, 5.895, 16.895], [5.785, 6.558, 14.074], [3.287, 4.186, 18.589], [3.787, 4.72, 15.72], [9.138, 3.215, 14.066], [1.102, 10.563, 17.106], [1.266, 2.628, 17.125], [2.138, 1.329, 15.886], [4.764, 4.566, 17.335], [3.078, 6.326, 20.302], [6.86, 9.95, 19.319], [1.817, 4.964, 15.224], [2.072, 8.63, 14.311], [8.321, 2.985, 20.495], [8.486, 10.4, 14.428], [6.15, 5.808, 16.66], [6.525, 10.597, 14.688], [1.718, 10.573, 14.593], [2.875, 8.65, 19.32], [8.21, 1.372, 12.853], [6.046, 1.324, 19.454]]}, "run_times": ["melt and quench of 2 cells with the learned potential PET-MAD, 64 runs (180 atoms): 2,666 to 7,675 s each on 4 vCPUs (AMD EPYC, Intel Xeon).", "r²SCAN relaxation, 128 runs (180 atoms): 144 to 955 s each on 16 vCPUs (AMD EPYC, Intel Xeon).", "HSE06 single point, 4 runs (180 atoms): 532 to 933 s each on 16 vCPUs (AMD EPYC)."]}